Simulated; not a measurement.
{"formula": "C10H7BF2", "space_group": "P2_1/c", "property": "orbital make-up of the electronic states", "method": {"name": "r²SCAN+rVV10, with Löwdin's projections of the states", "program": "our DFT code", "known_error": "In our tests on 61 crystals, our DFT code and VASP agreed within 0.05 eV on a centre and 1 point on a share nine times in ten, but another choice of orbitals often changes a share by 10 to 60% of itself, and typically moves a centre by 0.1 eV, or by 0.3 for an early metal's d and 0.7 for a metal's p."}, "notes": ["Our DFT code projects the states on free atoms' orbitals, made orthogonal by Löwdin's method, and our own script averages over energy, so counts and shares are approximate.", "A shell's centre is the mean energy of the middle 80% of its filled states, over all its element's atoms, and its marks are the means around their 10% and 90% points. Its count includes its share of the bonds, so a formally empty shell has one too.", "What a shell has below the lowest energy that is counted, as in the 2s bands of N, O and F, is left out, so its count can be short.", "Energies are from the valence-band top, and states are counted down to −12 eV. A shell may have gaps between its marks, so its centre is a mean and needn't be a level. Weight in a distant band can pull a mark far out, and the centre too.", "The shares of the highest filled and the lowest empty state are means over any states that are degenerate with them. Those within 0.3 eV can differ, since a flatter band nearby can outweigh that state.", "The rest of the states lies in shells that aren't named, such as most elements' outer s, or in no orbital, as between the atoms.", "The remaining notes are on the crystal's structure and ground state.", "In a crystal of molecules, the gap in r²SCAN+rVV10 was typically 35 to 45% narrower than by G₀W₀ in our tests."], "values": {"filled_shells": {"C 2p": {"electrons_per_atom": 2.9, "centre_eV": -4.78, "lower_mark_eV": -9.5, "upper_mark_eV": -1.2}, "H 1s": {"electrons_per_atom": 0.7, "centre_eV": -5.96, "lower_mark_eV": -10.0, "upper_mark_eV": -3.0}, "B 2p": {"electrons_per_atom": 1.1, "centre_eV": -6.83, "lower_mark_eV": -9.1, "upper_mark_eV": -2.6}, "F 2p": {"electrons_per_atom": 5.5, "centre_eV": -6.53, "lower_mark_eV": -9.0, "upper_mark_eV": -4.6}}, "shares_within_0.3_eV_of_the_valence_band_top_percent": {"C 2p": 95, "B 2p": 3, "F 2p": 1, "the rest": 1}, "shares_within_0.3_eV_of_the_conduction_band_bottom_percent": {"C 2p": 83, "B 2p": 11, "F 2p": 3, "the rest": 4}, "shares_of_the_highest_filled_state_percent": {"C 2p": 96, "B 2p": 3, "F 2p": 1, "the rest": 1}, "shares_of_the_lowest_empty_state_percent": {"C 2p": 82, "B 2p": 12, "F 2p": 3, "the rest": 3}}, "structure": {"cell": {"a": 7.662, "b": 15.575, "c": 6.754, "beta": 106.28}, "sites": [["C", "4e", 0.0155, 0.1325, 0.3702], ["C", "4e", 0.0324, 0.6897, 0.6455], ["C", "4e", 0.056, 0.5996, 0.6529], ["C", "4e", 0.1432, 0.226, 0.8977], ["C", "4e", 0.1672, 0.1867, 0.4063], ["C", "4e", 0.1607, 0.6641, 0.1752], ["C", "4e", 0.1876, 0.7449, 0.6825], ["C", "4e", 0.2262, 0.5641, 0.6937], ["C", "4e", 0.3609, 0.7059, 0.7238], ["C", "4e", 0.3795, 0.6181, 0.7286], ["H", "4e", 0.0368, 0.0636, 0.3786], ["H", "4e", 0.0636, 0.0592, 0.8732], ["H", "4e", 0.2445, 0.005, 0.1994], ["H", "4e", 0.2592, 0.183, 0.9253], ["H", "4e", 0.3024, 0.1594, 0.4391], ["H", "4e", 0.4808, 0.7459, 0.7511], ["H", "4e", 0.4865, 0.0897, 0.741], ["B", "4e", 0.3124, 0.5964, 0.2171], ["F", "4e", 0.2701, 0.5129, 0.2012], ["F", "4e", 0.4905, 0.612, 0.2722]], "relaxed_in": "r²SCAN+rVV10", "starting_structure": "a measured one from the Crystallography Open Database"}, "ground_state": {"method": "r²SCAN+rVV10", "program": "our DFT code", "energy_above_hull_meV_per_atom": 125, "magnetic_order": "none"}, "notes_on_the_results": {"notes": ["The remaining notes are on the crystal's structure and ground state.", "Its volume ends 6% smaller than in the measured structure from which it began. The calculation leaves out thermal and zero-point expansion."]}, "run_times": {"this_property": ["Our DFT code, r²SCAN+rVV10 single point with density of states (80 atoms, 48 k-points, 288-point k-mesh for the density of states): 4.6 min on 16 vCPUs (Intel Xeon)."]}}